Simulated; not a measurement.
{"formula": "LaGe2", "space_group": "I4_1/amd", "property": "relaxed structure and formation energy", "method": {"name": "r²SCAN", "program": "dft", "known_error": "On alloys and other crystals with few anions or none in our tests, it missed measured formation enthalpies by 0.05 eV per atom and volumes by 1.5% on average."}, "notes": ["A learned potential took the relaxation's first steps, and DFT finished it. No distortion of lower symmetry was looked for, except any that an order of spins or orbitals brings, so the crystal may be unstable against one.", "The hull is built from a list of measured and predicted phases of these elements, in the same method. Most of those were relaxed by a learned potential and then loosely by DFT, which in a few left the potential's cell as it was.", "The states at the Fermi level are averaged over about 0.1 eV.", "The formation energy is relative to double hcp La and diamond Ge."], "values": {"formation_energy_eV_per_atom": -0.747, "energy_above_hull_meV_per_atom": 16, "cohesive_energy_eV_per_atom": 4.64, "band_gap_eV": 0.0, "states_at_fermi_level_per_eV_per_atom": 0.39, "unenhanced_sommerfeld_coefficient_mJ_per_K2_per_mol_of_atoms": 0.92, "density_g_per_cm3": 6.52, "volume_Å3_per_atom": 24.13, "magnetic_order": "none", "dimensions_of_bonding": 3, "is_polar": false, "nearest_neighbours_Å": {"Ge–Ge": 2.54, "La–Ge": 3.31}, "neighbours": {"La": "12 Ge (8 at 3.31 and 4 at 3.39 Å)", "Ge": "3 Ge at 2.54 Å and 6 La (4 at 3.31 and 2 at 3.39 Å)"}, "lowest_mixture_of_other_formulas": [{"formula": "La6Ge11", "space_group": "P2_1/c", "share_of_atoms": 0.944, "formation_energy_eV_per_atom": -0.808, "structure_is_from": "the Materials Project"}, {"formula": "Ge", "share_of_atoms": 0.056}], "energy_above_that_mixture_meV_per_atom": 16}, "measured": ["Measured on LaGe2 (phase not stated): Sommerfeld coefficient 1.3 mJ/(K²·mol of atoms) (specific heat).", "Measured: band gap 0 eV (ThSi2 type (tI12), a metal, no gap).", "Measured: density 7.059 g/cm³ (α-ThSi2 type, pycnometric)."], "structure": {"origin_choice": 2, "cell": {"a": 4.321, "c": 15.51}, "sites": [["La", "4a", 0, 0.75, 0.125], ["Ge", "8e", 0, 0.25, 0.2932]], "relaxed_in": "r²SCAN", "before_relaxation": {"source": "a calculated one from the Materials Project", "space_group": "I4_1/amd", "origin_choice": 2, "cell": {"a": 4.321, "c": 15.681}, "sites": [["La", "4a", 0, 0.75, 0.125], ["Ge", "8e", 0, 0.25, 0.2929]]}}, "notes_on_the_results": {"notes": ["Learned potentials relaxed some other structures of this formula and put them higher, and DFT didn't calculate them. The nearest is in space group Cmmm, and is estimated to lie about 60 meV per atom higher.", "The relaxed crystal is itself among the listed phases, one from the Materials Project, and the Materials Project or the COD lists a sample in its space group.", "No lower state came from starting with parallel spins."]}, "run_times": {"relaxation_and_ground_state": ["r²SCAN single point, 5 runs (6 atoms): from 3 s (243 k-points, light settings) to 10 s (243 k-points, spin-polarised, light settings) on 4 vCPUs (AMD EPYC), summing to 32 s.", "r²SCAN relaxation (6 atoms, 288 k-points, 7 steps): 20 s on 4 vCPUs (AMD EPYC).", "r²SCAN single point with band energies (6 atoms, 400 k-points, bands at 172 k-points): 10 s on 4 vCPUs (AMD EPYC).", "Together these used 4.1 vCPU-minutes."]}}